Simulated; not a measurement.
{"formula": "C12H10CoN6O6", "space_group": "P2_1/c", "property": "band gap and magnetic moments under pressure", "method": {"name": "r²SCAN+rVV10, from cells of slightly less and more volume with the shape and atoms relaxed, at 0 K", "program": "dft", "known_error": "In our tests of r²SCAN on nine mostly stiff crystals without moments, the gap's dE/d ln V was on average 1.0 eV from the measured one and its dE/dP 7 meV per GPa, though a soft crystal's error per GPa can be many times that, and those tests say nothing of a magnet's slopes."}, "notes": ["Its molecules, chains or layers are only weakly bound to one another, so the modulus, and any slope per GPa, is rough.", "The remaining notes are on the crystal's structure and ground state.", "Without a U, the gap in r²SCAN+rVV10 of a compound with moments on an open d shell can be several times too narrow.", "r²SCAN+rVV10 can choose the wrong magnetic order, or give one to a crystal that really has none."], "caution": "Some of these results are doubtful; see the notes after them.", "structure": {"cell": {"a": 7.071, "b": 9.737, "c": 10.273, "beta": 100.68}, "sites": [["Co", "2a", 0, 0, 0], ["C", "4e", 0.2024, 0.0688, 0.273], ["C", "4e", 0.2615, 0.0258, 0.7955], ["C", "4e", 0.3103, 0.0142, 0.5138], ["C", "4e", 0.3577, 0.0369, 0.3904], ["C", "4e", 0.3622, 0.6402, 0.4217], ["C", "4e", 0.4503, 0.5221, 0.1219], ["O", "4e", 0.0103, 0.2158, 0.9964], ["O", "4e", 0.1054, 0.1764, 0.2776], ["O", "4e", 0.1819, 0.5174, 0.6808], ["N", "4e", 0.238, 0.532, 0.4076], ["N", "4e", 0.3929, 0.5451, 0.2444], ["N", "4e", 0.4598, 0.6525, 0.325], ["H", "4e", 0.0696, 0.2412, 0.4267], ["H", "4e", 0.0775, 0.2395, 0.0845], ["H", "4e", 0.1611, 0.0188, 0.5252], ["H", "4e", 0.1921, 0.1186, 0.7536], ["H", "4e", 0.3776, 0.7103, 0.5043]], "relaxed_in": "r²SCAN+rVV10", "starting_structure": "a measured one from the Crystallography Open Database"}, "values": {"gap_slope_with_pressure_meV_per_GPa": -20.4, "gap_slope_with_log_volume_eV": 0.23, "least_direct_gap_slope_with_log_volume_eV": 0.23, "log_moment_slope_with_log_volume": 0.03, "hydrostatic_bulk_modulus_GPa": 11.1}, "ground_state": {"method": "r²SCAN+rVV10", "program": "dft", "energy_above_hull_meV_per_atom": 216, "band_gap_eV": 1.61, "magnetic_order": "ferromagnetic", "kind_of_order_is_decided_in_this_method": false}, "notes_on_the_results": {"notes": ["With 2% less and more volume (steps of 0.02 in ln V), and the shape and atoms relaxed, in the same magnetic order, the pressure changes by +0.23 and −0.22 GPa, which is a bulk modulus of 11.1 GPa. Each 1% of volume changes a by 0.41%, b by 0.71% and c by −0.10%, and the angles too.", "The r²SCAN+rVV10 gap changes by −5 meV when squeezed and by +4 meV when stretched, so dE/d ln V is 0.23 eV and dE/dP is −20.4 meV per GPa.", "The least direct gap changes by −5 meV when squeezed and by +4 meV when stretched, so its dE/d ln V is 0.23 eV and its dE/dP is −20.9 meV per GPa.", "The integral of the spin density's size, which is 0.09 μB per atom, changes by −0.07% when squeezed and by +0.06% when stretched, so d ln m/d ln V is 0.03. The net moment doesn't change.", "Its elastic constants didn't settle whether the structure is mechanically stable, and these results are for it with its symmetry kept.", "A slope of under 1 eV in the volume is within the method's error, so even its sign is unsure.", "The remaining notes are on the crystal's structure and ground state.", "The magnetic order is undecided, since the lowest states are too close to rank with confidence. The spins lie 7.1 Å or more apart and hardly couple, so they would be paramagnetic at all but the lowest temperatures."]}, "run_times": {"this_property": ["r²SCAN+rVV10 relaxation in a fixed cell, 9 runs (70 atoms, 60 k-points, spin-polarised): from 1.9 min (2 steps) to 11 min (10 steps) on 16 vCPUs, summing to 60 min.", "r²SCAN+rVV10 single point with band energies, 3 runs (70 atoms, 60 k-points, bands at 57 k-points, spin-polarised): 57 s to 2.9 min each on 16 vCPUs, summing to 4.8 min.", "Together these used 17 vCPU-hours."]}}